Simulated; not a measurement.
{"formula": "Ga8BiAs7", "space_group": "F-43m", "property": "a calculation that gave no result", "of": {"calculation": "a search for hops corrected by DFT", "settings": {"ion": "As", "by": "vacancy", "directions": 1}}, "method": {"name": "a search for hops corrected by DFT, for the crystal as relaxed in r²SCAN", "program": "UPET 0.3.1, and the DFT code"}, "notes": ["The remaining notes are on the crystal's structure and ground state.", "Without spin–orbit coupling, the gap in r²SCAN of a compound of Pb, Bi or Po can be far wider than the real one, as it is in PbTe and Bi₂Te₃.", "With spin–orbit coupling a gap in r²SCAN is usually too narrow, so it needn't be nearer the real one than the gap without."], "structure": {"cell": {"a": 11.507}, "sites": [["Ga", "16e", 0.1312, 0.1312, 0.1312], ["Ga", "16e", 0.6246, 0.6246, 0.6246], ["Bi", "4a", 0, 0, 0], ["As", "4b", 0.5, 0.5, 0.5], ["As", "24g", 0.0001, 0.25, 0.25]], "relaxed_in": "r²SCAN", "starting_structure": "an ordered model of a disordered alloy, made by putting other elements into a structure from the Materials Project or the Crystallography Open Database and relaxing it with the learned potential PET-OMat"}, "ground_state": {"method": "r²SCAN", "program": "dft", "energy_above_hull_meV_per_atom": 37, "magnetic_order": "none"}, "notes_on_the_results": {"notes": ["No barrier is given for As by vacancies, since DFT didn't settle the saddle in 10 steps from the learned potential's structure. The search ran in the learned potential PET-MAD, in a supercell of 64 atoms that repeats every 11.5 Å, with the crystal's lattice held. The vacancy is made by removing As³⁻, against a uniform background charge. The crystal's gap is too narrow to tell whether the vacancy keeps that charge, or passes some of it to the bands. As the potential relaxes it, without DFT, the vacancy is lowest at As2. It is 0.95 eV higher at As1. Energies are counted from the vacancy's lowest form, and the potential's values, with the same correction for the cell's size, are in brackets. Those come from structures that the potential relaxed and DFT didn't. The vacancy's hops calculated in r²SCAN are one from As2 to As2, of 4.07 Å along ⟨110⟩, with its saddle at 2.22 eV (2.32); another from As2 to As2, of 4.07 Å along ⟨110⟩, at 2.42 eV (1.95). DFT's steps broke off before they had settled the saddle at 2.42 eV, so that energy is only the last step's, and is no result. The potential's own energies, on structures that it relaxed and DFT didn't, give 2.32 eV. Taken as they stand, DFT's give a path in all three directions at 2.42 eV, which includes +0.06 eV for the cell's size, from structures that the potential relaxed and DFT didn't. That figure comes from a run that broke down, so it is no result. In the supercell the potential has 2.33 eV for the saddle that limits its own easiest path, and on the same structures, with no atom moved, a second potential, PET-OMat, has 2.01 eV."]}, "run_times": {"this_calculation": ["The learned potential PET-MAD, relaxations and nudged elastic bands for a vacancy's hops (63 atoms, at least 4 paths, minima and saddles relaxed again with 255 atoms): 2.2 min on 16 vCPUs (AMD EPYC).", "The learned potential PET-MAD, finite-difference Hessian to precondition DFT's steps, 3 runs (63 atoms): 69 to 82 s each on 4 vCPUs (AMD EPYC), summing to 3.7 min.", "r²SCAN single point, 2 runs (63 atoms, 4 k-points, charged cell): 39 to 47 s each on 4 vCPUs (AMD EPYC).", "r²SCAN single point, 16 runs (63 atoms, 4 k-points, charged cell): 14 to 22 s each on 16 vCPUs (AMD EPYC), summing to 4.8 min.", "Together these used 2.2 vCPU-hours."]}}